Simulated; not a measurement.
{"formula": "KGaSnSe4", "space_group": "I222", "property": "an insulator's quasiparticle gap, as photoemission measures it", "method": {"name": "G₀W₀, starting from the crystal as relaxed in r²SCAN+rVV10", "program": "dft", "settings": {"start": "HSE06"}, "as_run": ["G₀W₀ from HSE06, by the DFT code, on the structure that r²SCAN+rVV10 relaxed in the DFT code, with the screening's full dependence on frequency and without spin–orbit coupling or phonons."], "by_quantity": ["band gap, least direct gap: G₀W₀ from HSE06"], "in_general": "One step of many-body perturbation theory corrects a starting functional's band edges for screened exchange and correlation. Excitons, phonons and spin–orbit coupling, which usually lower absorption edges, are left out. Started from r²SCAN it averaged 0.1 eV above 24 simple solids' measured gaps, and started from HSE06 0.3, scattering by 0.2. From r²SCAN, shallow filled d levels left gaps too narrow, by 1.4 eV in CuCl and 0.5 in ZnO, probably partly because our basis is incomplete. The DFT code calculates the quasiparticle levels. Our own scripts extrapolate them in plane waves and k-points, interpolate the corrections onto the crystal's denser bands, and for heavy atoms may estimate spin–orbit coupling from its effect in r²SCAN.", "caveats": ["The real crystal is tetragonal, of the TlSe type, with Ga and Sn mixed on one site and half its K sites empty. This is an ordered model of it, in I222."]}, "notes": ["G₀W₀ from HSE06, by the DFT code, on the structure that r²SCAN+rVV10 relaxed in the DFT code, with the screening's full dependence on frequency and without spin–orbit coupling or phonons."], "caution": "Some of these results are doubtful; see the notes after them.", "values": {"band_gap_by_G₀W₀_from_HSE06_in_eV": 3.48, "least_direct_gap_by_G₀W₀_from_HSE06_in_eV": 3.53, "excess_of_the_least_direct_gap_over_the_band_gap_by_G₀W₀_from_HSE06_in_eV": 0.05}, "structure": {"cell": {"a": 6.434, "b": 8.118, "c": 8.126}, "sites": [["K", "2a", 0, 0, 0], ["Ga", "2c", 0, 0, 0.5], ["Sn", "2d", 0, 0.5, 0], ["Se", "8k", 0.2368, 0.1676, 0.662]], "relaxed_in": "r²SCAN+rVV10", "starting_structure": "a guess, made by ordering the partly filled sites of an entry of the Crystallography Open Database"}, "notes_on_the_results": {"notes": ["Band gap by G₀W₀: 3.48 eV, indirect, from a point near k = (0, 0.25, 0.25) to the zone-boundary point k = (0, 0, 1). The least direct gap is 3.53 eV, at the zone-boundary point k = (0, 0, 1). Other k-points, in another valley or along a flat band, lie so near an edge in energy that whether the gap is direct is too close to tell. Taken at face value, the valence band is 0.03 eV lower at Γ than at a point near k = (0, 0.25, 0.25). In r²SCAN+rVV10 the valence-band top lies elsewhere, at the zone-boundary point k = (0, 0, 1). G₀W₀ puts the band there 0.05 eV below its own top. Here k is in the reciprocal axes of the conventional cell.", "In HSE06, G₀W₀'s two edge states lie 2.62 eV apart. With bare exact exchange in place of HSE06's exchange and correlation they would lie 8.4 eV apart, so screening takes back 4.9 eV. The quasiparticles' weights Z are 0.79 at the top and 0.81 at the bottom.", "Convergence: 27 k-points, with the screening and the empty bands cut off at 100 eV, give an unconverged 3.41 eV. Extrapolating the mesh, from 16 and 27 points, changes that by +0.04 eV. Extrapolating the basis, by runs with harder PAW files and cutoffs of up to 260 eV on a coarser mesh, from r²SCAN, and by a remainder that is fitted to higher cutoffs in small cells, changes it by +0.03 eV. An edge lies between the mesh's points, where the correction is interpolated. The numerical error is about ±0.11 eV, mostly from interpolating between the mesh's k-points.", "Spin–orbit coupling changes r²SCAN's gap by under 0.02 eV."], "on_the_method": {"caveats": ["An edge lies between the mesh's points, where the correction is interpolated. The numerical error is about ±0.11 eV, mostly from interpolating between the mesh's k-points."], "uncertainty_of_the_calculation": {"band gap": "0.11 eV"}}}, "run_times": {"this_calculation": ["G₀W₀@HSE06 quasiparticle energies with their ground state (7 atoms, 16 k-points, 532 bands, 100 eV screening cutoff): 62 s on 4 vCPUs (AMD EPYC).", "G₀W₀@HSE06 quasiparticle energies with their ground state (7 atoms, 3×3×3 k-mesh, 532 bands, 100 eV screening cutoff): 36 s on 16 vCPUs (AMD EPYC).", "G₀W₀@r²SCAN quasiparticle energies with their ground state, 3 runs (7 atoms, 4 k-points): from 8 s (532 bands, 100 eV screening cutoff) to 28 s (1,079 bands, 165 eV screening cutoff) on 4 vCPUs (AMD EPYC), summing to 53 s.", "G₀W₀@r²SCAN quasiparticle energies with their ground state (7 atoms, 4 k-points, 2,078 bands, 260 eV screening cutoff): 43 s on 16 vCPUs (Intel Xeon).", "r²SCAN+rVV10 single point with band energies (7 atoms, 45 k-points, bands at 7 k-points): 6 s on 4 vCPUs (AMD EPYC).", "r²SCAN single point, 2 runs (7 atoms): 6 s (45 k-points) and 10 s (192 k-points) on 4 vCPUs (AMD EPYC).", "r²SCAN single point with band energies, 3 runs (7 atoms, 45 k-points): from 4 s (bands at 1 k-point) to 10 s (bands at 51 k-points) on 4 vCPUs (AMD EPYC), summing to 20 s.", "r²SCAN+SOC single point with band energies (7 atoms, 45 k-points, with a search for the band edges over many further k-points): 28 s on 16 vCPUs (AMD EPYC).", "Together these used 39 vCPU-minutes."]}}